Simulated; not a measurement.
{"formula": "Ca2NiIrSn4", "space_group": "Amm2", "property": "Mössbauer parameters", "of": {"nucleus": "193Ir"}, "method": {"name": "r²SCAN", "program": "dft", "known_error": "These runs use's own PAW data, which differ from the ground state's."}, "notes": ["Spin–orbit coupling is left out, which can move the gradients at and beside Ir and Sn. In our tests it moved some heavy elements' by next to nothing, and Bi's in Bi₂Se₃ by over half."], "values": {"sites": {"Ir": {"isomer_shift_mm_per_s": -0.34, "quadrupole_splitting_mm_per_s": -1.77, "Vzz_1e21_V_per_m2": -10.7, "asymmetry": 0.68, "Vzz_axis": "along b"}}}, "structure": {"cell": {"a": 7.447, "b": 4.292, "c": 10.977}, "sites": [["Ca", "2a", 0, 0, 0], ["Ca", "2b", 0.5, 0, 0.1293], ["Ni", "2a", 0, 0, 0.2739], ["Ir", "2b", 0.5, 0, 0.8534], ["Sn", "4c", 0.1985, 0, 0.7086], ["Sn", "4c", 0.2913, 0, 0.4141]], "relaxed_in": "r²SCAN", "starting_structure": "a calculated one from the Open Quantum Materials Database"}, "ground_state": {"method": "r²SCAN", "program": "dft", "energy_above_hull_meV_per_atom": 11, "magnetic_order": "none"}, "notes_on_the_results": {"notes": ["The parameters are for atoms at rest. Velocities are for the γ ray of 73 keV. The splitting has the sign of eQVzz, for the ground level's tabulated quadrupole moment Q of +751 mb (Stone, IAEA, INDC(NDS)-0833, 2021).", "By Löwdin's projections in the DFT code, Ir's d orbitals hold 8.26 electrons, and dxy + dx²−y² − (dxz + dyz)/2 − dz² is −0.05, with z along the axis of Vzz. These counts move charge from anions to cations, so they compare only between sites with like neighbours, and to about 0.03 electron. A positive imbalance makes Vzz more positive, but uneven p orbitals, which aren't counted, often outweigh it.", "The isomer shift is against Ir metal, from the density at the nucleus by a straight line that is fitted to the measured shifts of 7 sites. So few sites make the known error itself unsure, and five of them are complex ions, which we calculated in salts of our own choice."]}, "run_times": {"this_property": ["r²SCAN single point with electric field gradients (8 atoms, 2,240 k-points): 2.0 min on 4 vCPUs (Intel Xeon).", "r²SCAN single point with electric field gradients on a coarser k-mesh as a check (8 atoms, 1,080 k-points): 82 s on 4 vCPUs (Intel Xeon).", "r²SCAN single point (8 atoms, 540 k-points): 49 s on 4 vCPUs (AMD EPYC).", "Together these used 17 vCPU-minutes."]}}